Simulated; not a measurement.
{"formula": "NaCr(CO3)(PO4)", "space_group": "P2_1", "property": "a calculation that gave no result", "of": {"calculation": "magnetocrystalline anisotropy", "settings": {"functional": "r2SCAN", "self-consistent": false}}, "method": {"name": "magnetocrystalline anisotropy, for the crystal as relaxed in r²SCAN+U (U = 1 eV on Cr)", "program": "dft"}, "notes": ["The remaining notes are on the crystal's structure and ground state.", "r²SCAN+U can choose the wrong magnetic order, or give one to a crystal that really has none."], "caution": "The crystal's structure or ground state is in some doubt; see the notes after the results.", "structure": {"cell": {"a": 5.099, "b": 6.181, "c": 8.886, "beta": 87.1}, "sites": [["Na", "2a", 0.1706, 0, 0.3005], ["Cr", "2a", 0.2379, 0.1863, 0.8385], ["C", "2a", 0.3627, 0.201, 0.5801], ["P", "2a", 0.2897, 0.693, 0.9336], ["O", "2a", 0.1182, 0.1944, 0.6324], ["O", "2a", 0.1133, 0.7043, 0.0778], ["O", "2a", 0.2186, 0.5001, 0.8358], ["O", "2a", 0.2341, 0.8914, 0.8333], ["O", "2a", 0.4419, 0.192, 0.4487], ["O", "2a", 0.4209, 0.1852, 0.0288], ["O", "2a", 0.5202, 0.2148, 0.6966]], "relaxed_in": "r²SCAN+U (U = 1 eV on Cr)", "starting_structure": "a calculated one from the Materials Project"}, "ground_state": {"method": "r²SCAN+U", "program": "dft", "energy_above_hull_meV_per_atom": 80, "magnetic_order": "ferromagnetic", "kind_of_order_is_decided_in_this_method": false}, "notes_on_the_results": {"notes": ["The anisotropy is not settled, since second variation comes out unstable, and self-consistent runs alone aren't made for an order of so low a symmetry. The finest k-mesh has 75 points, with a smearing of 0.05 eV. An unstable response may be the method's fault, or the calculated collinear order may be no minimum.", "The remaining notes are on the crystal's structure and ground state.", "The crystal's relaxation moved far from the starting structure.", "The magnetic order is undecided, since the lowest states are too close to rank with confidence.", "In our tests on oxides of tetravalent or pentavalent Cr, so narrow a gap in r²SCAN with a U was typically a quarter of HSE06's. So it may be several times too narrow, though the only one that we could set against measurement was too wide."]}, "run_times": {"this_calculation": ["r²SCAN single point with force-theorem magnetic anisotropy, stopped by an error, 3 runs (22 atoms, 75 k-points, spin-polarised): 2.0 to 3.4 min each on 16 vCPUs (Intel Xeon), summing to 7.6 min.", "r²SCAN single point (22 atoms, 75 k-points, spin-polarised): 36 s on 16 vCPUs (Intel Xeon).", "pymatgen, Ewald sums of magnetic dipoles: 1 s on 4 vCPUs (AMD EPYC).", "Together these used 2.2 vCPU-hours."]}}